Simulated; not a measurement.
{"formula": "CoNiCuGe2", "space_group": "Pmma", "property": "magnetic ground state among collinear orders", "method": {"name": "r²SCAN", "program": "dft", "known_error": "On metals of V to Ni other than oxides and halides in our tests, it told rightly whether a magnet has a net moment or is an antiferromagnet in 82 of 96, made strong magnets' net moments 14% too large on average, and gave moments to 13 of 22 that have no magnetic order. Its competing phases and elements may have used any of our builds. Put on one zero, their energies agreed within 0.13 meV per atom in nine of ten, but about one magnetic run in fifty ended in another state."}, "notes": ["The moments are spins alone, and a site's is that within a sphere whose radius is about 0.4 of its atom's shortest bond.", "r²SCAN puts the magnetic metals Cr, Fe and Co too low in energy beside many of their compounds, so one that has been made can seem unstable, most of all where that element is among its competing phases.", "Plain r²SCAN's moments in the antiferromagnetic metals that we tested were about right where the measured ones are large, but 1 to 2 μB too high where those are about 2 μB or less. Plain r²SCAN also gives moments, small or large, to many metals that have no magnetic order."], "caution": "Some of these results are doubtful; see the notes after them.", "structure": {"cell": {"a": 5.001, "b": 3.825, "c": 6.65}, "sites": [["Co", "2a", 0, 0, 0], ["Ni", "2e", 0.25, 0, 0.3355], ["Cu", "2d", 0, 0.5, 0.5], ["Ge", "2e", 0.25, 0, 0.6927], ["Ge", "2f", 0.25, 0.5, 0.1163]], "relaxed_in": "r²SCAN", "starting_structure": "a calculated one, made by putting other elements into a structure from the Materials Project or the Crystallography Open Database and relaxing it with the learned potential PET-OMat"}, "values": {"magnetic_order": "antiferromagnetic", "kind_of_order_is_decided_in_this_method": true, "net_moment_μB_per_formula_unit": 0.0, "site_moments_μB": {"Co": [0.74, -0.74]}, "list_of_orders": [{"order": "the ground state's order (spins opposed in all of the Co–Co pairs at 2.50 Å)", "energy_meV_per_magnetic_atom": -8.7}, {"order": "no moments", "energy_meV_per_magnetic_atom": 0}]}, "ground_state": {"method": "r²SCAN", "program": "dft", "energy_above_hull_meV_per_atom": 24}, "notes_on_the_results": {"notes": ["By their coarse meshes of k-points, the list's energies can be several meV off.", "Spins are opposed in all of the Co–Co pairs at 2.50 Å. DFT often gives a metal weak moments that the real one lacks, so this one's may not be real.", "This is the lowest state found from 14 collinear starts. The list's distances and energies, per Co, are from rougher runs with fewer k-points, on the structure relaxed from parallel spins. With the two compared states relaxed and with the full k-points, this state lies 8.1 meV per Co below the state without moments."]}}